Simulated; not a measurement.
{"formula": "Mg2Rh2B", "space_group": "Cmmm", "property": "electric field gradients and quadrupole couplings", "method": {"name": "r²SCAN", "program": "dft", "known_error": "In our tests on 74 crystals, 83 quadrupole couplings of various elements lay typically 10% from the measured ones, and within 25% four times in five, though small ones can be far off."}, "notes": ["The gradients are for atoms at rest. Vzz is the tensor's principal value of largest size. A coupling is the size of eQVzz/h, for the isotope's tabulated quadrupole moment Q (Stone, IAEA, INDC(NDS)-0833, 2021)."], "caution": "Some of these results are doubtful; see the notes after them.", "structure": {"cell": {"a": 5.803, "b": 8.219, "c": 2.986}, "sites": [["Mg", "4i", 0, 0.2905, 0], ["Rh", "4h", 0.2385, 0, 0.5], ["B", "2a", 0, 0, 0]], "relaxed_in": "r²SCAN", "starting_structure": "a calculated one from the Open Quantum Materials Database"}, "values": {"sites": {"Mg": {"Vzz_1e21_V_per_m2": -1.14, "asymmetry": 0.28, "isotope": "25Mg", "quadrupole_coupling_size_MHz": 5.48, "highest_NQR_line_MHz": 1.62}, "Rh": {"Vzz_1e21_V_per_m2": -6.57, "asymmetry": 0.71}, "B": {"Vzz_1e21_V_per_m2": 1.78, "asymmetry": 0.24, "Vzz_axis": "along b", "isotope": "11B", "quadrupole_coupling_size_MHz": 1.75, "highest_NQR_line_MHz": 0.883}}}, "ground_state": {"method": "r²SCAN", "program": "dft", "energy_above_hull_meV_per_atom": 0, "magnetic_order": "none"}, "notes_on_the_results": {"notes": ["By Löwdin's projections, B's p orbital along the axis of Vzz holds 0.86 electrons, and the two across it 0.95 each on average. These counts move charge from anions to cations, so they compare only between sites with like neighbours, and to about 0.03 electron. In our tests an imbalance of under 0.2 electron followed the gradient poorly.", "At Mg and Rh, a coarser mesh of k-points may change the gradient by up to a quarter, or by 0.04 × 10²¹ V/m² where it is small.", "The remaining notes are on the crystal's structure and ground state.", "The crystal's relaxation began in space group Pbam with 10 atoms in the primitive cell, and ended within 0.03 Å of the higher symmetry of space group Cmmm."]}, "run_times": {"this_property": ["r²SCAN single point with electric field gradients (5 atoms, 5,632 k-points): 10 s on 16 vCPUs (AMD EPYC).", "r²SCAN single point with electric field gradients (5 atoms, 2,662 k-points): 17 s on 4 vCPUs (AMD EPYC).", "r²SCAN single point (5 atoms, 1,300 k-points): 14 s on 4 vCPUs (AMD EPYC).", "Together these used 4.7 vCPU-minutes."]}}